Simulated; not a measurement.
{"formula": "LaRh2B2C", "space_group": "I4/mmm", "property": "surface energy and work function", "of": {"face": "(0 0 1)", "terminations": ["LaC, with B at 1.50 Å beneath it as cut", "B, with 2 Rh at 1.07 Å beneath it as cut"]}, "method": {"name": "r²SCAN on a slab", "program": "dft", "known_error": "In our r²SCAN tests, work functions were 0.2 eV too low on average and up to 0.7 (37 faces of 16 crystals), and five elements' mean surface energies within 21% of measurement; compounds' are untested."}, "notes": ["The surface stress is rough: in our test on one face of a metal, it went from 0.8 to 1.9 N/m with the mesh and the thickness.", "The cut breaks 26.5 La–Rh (3.23 Å) and 6.6 B–C (1.50 Å) bonds per nm², besides 33.1 La–B (3.13 to 3.65 Å) contacts, for the two new faces together.", "The slab's two sides differ, so its energy and stress are their means, and any pair of numbers is in the order of the terminations.", "The slab is bare and stoichiometric. A learned potential (PET-OMat) chose its cut and starting positions, from which r²SCAN relaxed it, with its middle held. A reconstruction may have been missed, and no other thickness was tried."], "structure": {"cell": {"a": 3.885, "c": 10.307}, "sites": [["La", "2a", 0, 0, 0], ["Rh", "4d", 0, 0.5, 0.25], ["B", "4e", 0, 0, 0.3544], ["C", "2b", 0, 0, 0.5]], "relaxed_in": "r²SCAN", "starting_structure": "a calculated one from the Materials Project", "slab": {"atoms": 18, "thickness_A": 15.5, "surface_cell": {"a": 3.89, "b": 3.89, "gamma": 90.0}}}, "values": {"mean_surface_energy_J_per_m2": 1.83, "work_function_eV": [2.69, 5.54], "mean_tensile_surface_stress_averaged_over_directions_N_per_m": 1.6, "outer_atoms_move_out_from_slab_middle_A": [{"C": 0.04, "La": 0.0}, {"B": -0.45}]}, "ground_state": {"method": "r²SCAN", "program": "dft", "energy_above_hull_meV_per_atom": 0, "magnetic_order": "none"}, "run_times": {"this_property": ["The learned potential PET-OMat, first guess at the structure, which DFT may not use (6 atoms): 8 s on 4 vCPUs (AMD EPYC).", "The learned potential PET-OMat, screening and relaxations of candidate slabs, 3 runs (at most 112 atoms): from 39 s (1 face) to 4.2 min (12 faces) on 16 vCPUs (AMD EPYC), summing to 5.7 min.", "r²SCAN relaxation in a fixed cell, 3 runs (cell with vacuum): from 20 s (18 atoms, 100 k-points, 6 steps) to 83 s (48 atoms, 35 k-points, 7 steps) on 16 vCPUs (AMD EPYC), summing to 2.3 min.", "r²SCAN single point, 4 runs: from 14 s (18 atoms, 196 k-points, cell with vacuum) to 72 s (48 atoms, 70 k-points, cell with vacuum) on 16 vCPUs (AMD EPYC), summing to 2.6 min.", "r²SCAN single point, 2 runs (6 atoms): 34 s (2,548 k-points) and 63 s (2,700 k-points) on 4 vCPUs (AMD EPYC).", "Together these used 2.9 vCPU-hours.", "These runs were for 3 cuts of its faces together."]}}